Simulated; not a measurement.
{"material": "amorphous Si₉₀H₁₀ at 2.382 g/cm³", "family": "covalent amorphous films", "design": {"base": "Si", "second": "H", "second_percent": 10, "third": null, "third_percent": 0, "fourth": null, "fourth_percent": 0, "packing": 104}, "nominal_atomic_percent": {"H": 10.0, "Si": 90.0}, "method": "One cell of this glass, which learned potentials quenched from the melt and DFT then relaxed. One cell's values scatter about the glass's. Springs hindered gas molecules from forming while it was hot, and where there is Si they also hinder any O from bonding to C or H. The density is an input. So fast a quench leaves far more dangling bonds than a real film has, and the composition may really crystallise or unmix. VASP then calculated the cells in r²SCAN+rVV10 at one k-point, without spin. A cell counts as relaxed if no force is over 0.15 eV/Å. A learned potential proposes how the ions follow a strain or a field, and directions in which it slides are pinned. That can leave one cell's modulus a fifth too high. The moduli are Voigt's averages, an upper bound. Neighbours are counted within 0.4 Å of the sum of their covalent radii but not across four-membered rings, and their means are over the atoms other than hydrogen. The mean bond length averages each kind of bond's median, and leaves out bonds to hydrogen. The formation energy is from the elements' crystals and molecules, whose runs had their own cutoff and k-meshes, with no correction. The electrons' responses are plain r²SCAN's. The spectrum is of independent electrons on a finer mesh, with the empty bands raised by HSE06's shift. The index is at 633 nm, from ε∞ in a finite field, with that spectrum's dispersion. A defect's absorption can pull a cell's index below √ε∞.", "check_against_measurements": {"summary": "Against measurements on deposited films, at their measured densities, this method's mean error, and its root-mean-square error in a change, were: Young's modulus 15% high and 31% (9 cases, and 4 with no value); index 31% high and 76% (10 cases, and 7 with no value); dielectric constant κ 4% low and 23% (13 cases, and 1 with no value). Over amorphous materials of all sorts, they were 1% high and 2% for 50 bond lengths, and 1% high and 13% for 53 coordination numbers. The index did no better than predicting no change. No formation energy or thermal conductivity was compared.", "properties": {"Young's modulus": {"bar": "missed, with an error in a change of 31%, against a bar of 22% and 143% for predicting no change", "least_change_taken_as_resolved": "37%"}, "dielectric constant κ": {"bar": "missed, with an error in a change of 23%, against a bar of 15% and 40% for predicting no change", "least_change_taken_as_resolved": "27%"}, "mean bond length": {"bar": "missed, with an error in a change of 2.7% among films, against a bar of 2% and 22% for predicting no change", "least_change_taken_as_resolved": "4%"}, "mean coordination number": {"bar": "missed, with an error in a change of 13% (15% among films), against a bar of 10% and 69% for predicting no change", "least_change_taken_as_resolved": "17%"}}, "failed": {"refractive index": "an error in a change of 76%, against a bar of 3.5% and 18% for predicting no change"}}, "atoms_in_the_cell": {"H": 10, "Si": 95}, "density_g_per_cm3": 2.382, "youngs_modulus_gpa": 119.4, "mean_coordination": 4.011, "mean_bond_length_angstrom": 2.341, "formation_energy_ev_per_atom": 0.266, "pressure_gpa": 2.935, "bulk_modulus_gpa": 86.296, "shear_modulus_gpa": 47.03, "electronic_dielectric_constant": 16.265, "hse06_gap_between_levels_at_gamma_ev": 0.82, "failures": [], "structure_from_the_learned_potential": {"cubic_cell_side_angstrom": 12.313, "positions_angstrom": {"H": [[6.189, 10.312, 4.497], [4.046, 2.965, 2.257], [10.554, 8.166, 1.976], [1.008, 9.449, 9.391], [8.733, 0.938, 6.2], [10.337, 9.218, 7.03], [1.422, 1.709, 7.803], [10.972, 7.951, 4.129], [9.436, 7.928, 5.641], [5.508, 10.046, 12.283]], "Si": [[11.861, 1.421, 6.721], [2.766, 4.712, 0.255], [3.922, 4.851, 9.163], [9.477, 7.34, 10.471], [6.173, 2.26, 11.701], [2.23, 1.11, 0.93], [6.004, 0.936, 3.849], [1.994, 11.771, 4.965], [11.328, 11.857, 8.086], [1.219, 7.547, 2.302], [1.778, 10.711, 9.705], [6.205, 8.387, 9.628], [7.469, 7.791, 11.559], [7.077, 11.245, 7.285], [9.282, 5.161, 9.785], [1.933, 5.325, 2.403], [9.078, 7.055, 7.066], [9.042, 9.034, 4.489], [6.96, 5.08, 9.409], [0.715, 5.229, 11.424], [8.397, 8.501, 8.793], [0.145, 8.031, 4.314], [7.928, 1.411, 2.614], [7.241, 4.14, 5.934], [9.579, 4.016, 11.779], [4.245, 6.516, 0.165], [7.373, 4.065, 0.283], [2.906, 10.236, 11.634], [7.989, 3.788, 2.487], [6.206, 2.484, 7.231], [9.548, 3.894, 5.767], [10.626, 10.695, 3.693], [9.58, 5.546, 2.603], [3.065, 8.577, 3.313], [8.734, 10.9, 12.185], [4.069, 3.373, 7.329], [6.291, 6.786, 3.567], [4.653, 2.844, 3.616], [11.34, 8.415, 11.291], [9.236, 1.751, 9.54], [4.073, 3.348, 11.054], [6.299, 5.831, 11.585], [7.047, 2.688, 9.438], [11.096, 5.23, 0.785], [1.19, 1.663, 4.905], [11.793, 10.962, 1.534], [6.949, 6.069, 7.178], [12.297, 4.091, 2.455], [3.614, 12.085, 6.614], [0.47, 5.985, 5.326], [11.034, 4.88, 4.267], [9.894, 0.614, 3.463], [5.845, 7.571, 5.725], [3.526, 10.388, 8.141], [0.927, 7.374, 10.474], [11.722, 9.728, 7.242], [4.639, 0.835, 0.606], [0.178, 10.241, 5.114], [3.109, 7.983, 11.097], [7.984, 9.058, 1.098], [12.244, 12.024, 10.228], [11.241, 0.92, 1.577], [3.235, 1.3, 10.205], [8.386, 7.54, 2.846], [5.849, 9.757, 1.399], [0.182, 5.809, 7.575], [0.685, 7.966, 8.208], [9.892, 1.625, 5.548], [4.206, 7.212, 9.153], [5.829, 0.478, 6.127], [3.027, 3.221, 5.239], [1.15, 1.435, 11.191], [9.011, 12.024, 8.448], [9.932, 1.704, 11.905], [10.361, 4.954, 7.735], [2.903, 8.216, 7.481], [11.564, 7.554, 1.068], [4.817, 7.766, 2.063], [7.923, 0.774, 0.346], [2.596, 5.4, 4.63], [4.512, 11.821, 11.006], [1.622, 4.744, 9.052], [0.268, 3.293, 10.193], [5.089, 11.711, 2.418], [2.902, 1.51, 7.975], [3.53, 7.477, 5.364], [11.01, 10.66, 11.695], [8.138, 10.553, 9.968], [11.07, 2.814, 8.495], [6.998, 9.629, 5.56], [1.799, 11.114, 1.203], [6.282, 4.477, 3.849], [5.719, 10.654, 9.248], [3.044, 10.881, 3.12], [0.745, 1.942, 2.567]]}}, "structure_relaxed_by_dft": {"cubic_cell_side_angstrom": 12.313, "positions_angstrom": {"H": [[5.976, 10.355, 4.683], [4.051, 2.902, 2.295], [10.573, 8.222, 1.938], [0.902, 9.467, 9.457], [8.784, 0.87, 6.196], [10.325, 9.296, 6.999], [1.463, 1.798, 7.749], [10.935, 7.947, 4.112], [9.423, 8.114, 5.613], [5.428, 9.952, 12.302]], "Si": [[11.902, 1.418, 6.694], [2.731, 4.716, 0.199], [3.933, 4.899, 9.139], [9.486, 7.296, 10.438], [6.11, 2.33, 11.709], [2.229, 1.073, 0.938], [6.004, 0.881, 3.886], [1.983, 11.795, 4.924], [11.392, 11.861, 8.016], [1.219, 7.509, 2.282], [1.745, 10.675, 9.706], [6.257, 8.507, 9.685], [7.496, 7.754, 11.556], [7.042, 11.267, 7.454], [9.301, 5.119, 9.769], [1.918, 5.274, 2.366], [9.211, 7.108, 7.035], [8.925, 9.166, 4.493], [6.983, 5.058, 9.42], [0.71, 5.258, 11.347], [8.41, 8.469, 8.737], [0.109, 8.007, 4.285], [7.896, 1.412, 2.632], [7.267, 4.167, 5.964], [9.584, 4.037, 11.793], [4.23, 6.507, 0.162], [7.384, 4.075, 0.3], [2.902, 10.234, 11.621], [7.976, 3.791, 2.514], [6.267, 2.492, 7.262], [9.558, 3.875, 5.809], [10.587, 10.733, 3.657], [9.562, 5.552, 2.655], [3.047, 8.556, 3.313], [8.621, 10.928, 12.278], [4.147, 3.407, 7.33], [6.293, 6.77, 3.592], [4.657, 2.806, 3.659], [11.366, 8.361, 11.255], [9.29, 1.734, 9.601], [4.07, 3.383, 10.998], [6.297, 5.819, 11.598], [7.075, 2.658, 9.477], [11.036, 5.26, 0.843], [1.202, 1.694, 4.889], [11.653, 10.964, 1.437], [7.044, 6.106, 7.217], [12.259, 4.069, 2.449], [3.599, 12.1, 6.587], [0.483, 5.974, 5.3], [11.029, 4.845, 4.288], [9.906, 0.671, 3.436], [5.866, 7.551, 5.765], [3.46, 10.385, 8.103], [0.941, 7.375, 10.407], [11.743, 9.716, 7.196], [4.64, 0.846, 0.633], [0.165, 10.24, 5.057], [3.109, 7.983, 11.095], [7.972, 8.993, 1.102], [12.271, 12.052, 10.176], [11.228, 0.945, 1.519], [3.212, 1.32, 10.196], [8.373, 7.554, 2.9], [5.835, 9.719, 1.411], [0.194, 5.779, 7.538], [0.675, 7.933, 8.149], [9.916, 1.617, 5.547], [4.275, 7.268, 9.156], [5.854, 0.489, 6.178], [3.046, 3.231, 5.269], [1.149, 1.435, 11.222], [9.082, 12.028, 8.47], [9.843, 1.722, 11.976], [10.428, 4.826, 7.77], [2.903, 8.19, 7.47], [11.568, 7.555, 1.054], [4.81, 7.724, 2.082], [7.818, 0.777, 0.368], [2.6, 5.38, 4.587], [4.492, 11.85, 11.022], [1.654, 4.791, 9.028], [0.348, 3.294, 10.17], [5.064, 11.684, 2.417], [2.929, 1.556, 7.956], [3.539, 7.447, 5.362], [10.958, 10.614, 11.488], [8.866, 10.398, 10.057], [11.138, 2.748, 8.525], [6.903, 9.68, 5.664], [1.703, 11.084, 1.157], [6.267, 4.458, 3.886], [5.527, 10.671, 9.233], [2.985, 10.861, 3.071], [0.749, 1.934, 2.543]]}}, "run_times": ["melt and quenches on learned NEPs in LAMMPS, and an anneal on PET-MAD-S 1.6, 6 runs (105 to 111 atoms): 2,851 to 6,356 s each on 4 vCPUs (AMD EPYC, Intel Xeon).", "r²SCAN+rVV10 relaxation in VASP, 6 runs (105 to 111 atoms): 160 to 742 s each on 16 vCPUs (AMD EPYC, Intel Xeon).", "r²SCAN response to a field in VASP, with no result, 2 runs: 38 to 51 s each on 16 vCPUs (AMD EPYC, Intel Xeon).", "r²SCAN+rVV10 elastic constants in VASP, 5 runs (105 to 111 atoms): 367 to 720 s each on 16 vCPUs (AMD EPYC, Intel Xeon).", "HSE06 levels in VASP, 4 runs (105 to 111 atoms): 67 to 82 s each on 16 vCPUs (AMD EPYC).", "r²SCAN optical spectrum in VASP, 4 runs (105 to 111 atoms): 173 to 350 s each on 16 vCPUs (AMD EPYC, Intel Xeon).", "r²SCAN response to a field in VASP, 2 runs (105 to 106 atoms): 570 to 1,143 s each on 16 vCPUs (AMD EPYC, Intel Xeon).", "r²SCAN+rVV10 force constants in VASP, 2 runs (105 to 106 atoms): 324 to 361 s each on 16 vCPUs (AMD EPYC).", "r²SCAN+rVV10 elastic constants in VASP, with no result: 622 s on 16 vCPUs (Intel Xeon)."]}